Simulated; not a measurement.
{"formula": "PdPtGe2", "space_group": "P2_1/m", "property": "Bader charges", "method": {"name": "r²SCAN, with Bader's analysis of the density", "program": "our DFT code", "known_error": "In our tests on over 100 crystals, our DFT code's and VASP's mean charges of an element differed by 0.01 e in the median, and by about 0.3 e at most, in perchlorates, where our DFT code's match a calculation with all the electrons."}, "notes": ["Sites are numbered by element in the order of the structure's list, and are given only where an element's atoms differ by 0.05 e or more.", "A Bader charge is not an oxidation state: in a salt it's usually smaller, and in an alloy it also counts how the atoms share the space.", "Our own script averages the atoms' charges, and gives any maximum of the density on a bond between two like atoms of a non-metal or metalloid to those atoms.", "Electrons between the atoms, as in an electride, count as an atom's unless the density has a maximum there.", "The values leave out spin–orbit coupling."], "values": {"mean_charges_e": {"Pd": -0.3, "Pt": -0.71, "Ge": 0.5}, "charges_of_unlike_sites_e": {"Ge1": 0.47, "Ge2": 0.54}, "mean_basin_volumes_Å3": {"Pd": 16.8, "Pt": 19.4, "Ge": 14.5}}, "structure": {"cell": {"a": 5.767, "b": 3.658, "c": 6.185, "beta": 90.17}, "sites": [["Pd", "2e", 0.0009, 0.25, 0.1909], ["Pt", "2e", 0.501, 0.25, 0.3047], ["Ge", "2e", 0.1904, 0.25, 0.5835], ["Ge", "2e", 0.6856, 0.25, 0.9161]], "relaxed_in": "r²SCAN", "starting_structure": "a calculated one from the Open Quantum Materials Database"}, "ground_state": {"method": "r²SCAN", "program": "our DFT code", "energy_above_hull_meV_per_atom": 0, "magnetic_order": "none"}, "run_times": {"this_property": ["Our DFT code, r²SCAN single point with Bader charges (8 atoms, 672 k-points): 14 s on 16 vCPUs (AMD EPYC)."]}}